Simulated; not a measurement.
{"formula": "NaPO3", "space_group": "P2_1/c", "property": "relaxed structure and formation energy", "method": {"name": "r²SCAN", "program": "dft", "known_error": "On oxides and halides in our tests, it missed measured formation enthalpies by 0.07 eV per atom and volumes by 1% on average. Its competing phases and elements may have used any of our builds. Put on one zero, their energies agreed within 0.13 meV per atom in nine of ten, but about one magnetic run in fifty ended in another state."}, "notes": ["A learned potential took the relaxation's first steps, and DFT finished it. No distortion of lower symmetry was looked for, except any that an order of spins or orbitals brings, so the crystal may be unstable against one.", "The hull is built from a list of measured and predicted phases of these elements, in the same method. Most of those were relaxed by a learned potential and then loosely by DFT, which in a few left the potential's cell as it was.", "A label such as Na1 counts that element's sites, in the structure's order.", "The formation energy is relative to bcc Na, black P (measured enthalpies usually start from red P or else from white P, which lies higher) and O₂ molecules.", "A real form can lie above another if it is made at high pressure or temperature. DFT can also misrank two forms, as r²SCAN puts rutile above anatase, and hcp Co above bcc.", "The gap in r²SCAN is typically 20 to 30% too narrow, by our tests."], "structure": {"cell": {"a": 7.624, "b": 5.978, "c": 13.127, "beta": 121.14}, "sites": [["Na", "4e", 0.1964, 0.07, 0.3041], ["Na", "4e", 0.1882, 0.6721, 0.5014], ["P", "4e", 0.2776, 0.1561, 0.596], ["P", "4e", 0.3418, 0.575, 0.311], ["O", "4e", 0.1543, 0.6479, 0.3105], ["O", "4e", 0.1805, 0.1446, 0.1157], ["O", "4e", 0.1911, 0.0636, 0.4746], ["O", "4e", 0.2858, 0.5536, 0.1748], ["O", "4e", 0.4549, 0.1273, 0.8784], ["O", "4e", 0.4812, 0.7026, 0.8492]], "relaxed_in": "r²SCAN", "before_relaxation": {"source": "a measured one from the Crystallography Open Database", "space_group": "P2_1/c", "cell": {"a": 7.63, "b": 6.01, "c": 13.209, "beta": 120.87}, "sites": [["Na", "4e", 0.191, 0.074, 0.306], ["Na", "4e", 0.192, 0.669, 0.5], ["P", "4e", 0.281, 0.156, 0.598], ["P", "4e", 0.345, 0.579, 0.309], ["O", "4e", 0.164, 0.661, 0.31], ["O", "4e", 0.179, 0.16, 0.117], ["O", "4e", 0.193, 0.064, 0.476], ["O", "4e", 0.288, 0.551, 0.179], ["O", "4e", 0.459, 0.119, 0.877], ["O", "4e", 0.487, 0.713, 0.846]]}}, "values": {"formation_energy_eV_per_atom": -2.4, "energy_above_hull_meV_per_atom": 7, "cohesive_energy_eV_per_atom": 5.0, "band_gap_eV": 6.12, "gap_is_direct": false, "least_direct_gap_eV": 6.17, "density_g_per_cm3": 2.64, "volume_Å3_per_atom": 12.8, "magnetic_order": "none", "dimensions_of_bonding": 3, "is_polar": false, "nearest_neighbours_Å": {"P–O": 1.48, "Na–O": 2.26}, "neighbours": {"Na1 and Na2": "6 O at 2.26 to 2.58 Å", "P1 and P2": "4 O at 1.48 to 1.61 Å", "O1 and O2": "1 P at 1.49 Å and 3 Na at 2.34 to 2.55 Å", "O3 and O5": "1 P at 1.48 Å and 2 Na at 2.26 to 2.47 Å", "O4 and O6": "2 P at 1.61 Å (133 to 134° apart) and 1 Na at 2.53 to 2.58 Å"}, "shortest_distances_of_other_pairs_Å": {"Na–Na": 3.52}, "lowest_mixture_of_other_formulas": [{"formula": "Na5P3O10", "space_group": "C2/c", "share_of_atoms": 0.72, "formation_energy_eV_per_atom": -2.42, "structure_is_from": "the Materials Project"}, {"formula": "P2O5", "space_group": "Pnma", "share_of_atoms": 0.28, "formation_energy_eV_per_atom": -2.118, "structure_is_from": "the Materials Project"}], "energy_above_that_mixture_meV_per_atom": -65}, "measured": ["Measured at an unlisted temperature: a = 7.630 Å, b = 6.010 Å, c = 13.209 Å and β = 120.87° (Jost, Acta Crystallographica 16, 640, 1963; COD 2310418). The relaxed volume is 1.5% smaller. In the measured cell, the relaxed fractional coordinates put every atom within 0.12 Å of its measured place.", "Measured: density 2.5 g/cm³ (Kurrol's salt, monoclinic, single crystal, pycnometry or flotation).", "Measured: density 2.54 g/cm³ (Kurrol's salt, monoclinic, single crystal, pycnometry or flotation).", "Measured on (NaPO3)3 (Pnma): formation enthalpy -873 kcal/mol (298 K).", "Measured on NaPO3 (phase not stated): formation enthalpy -288.6 kcal/mol (298 K).", "Measured: volume 13.12 Å³/atom (diffraction)."], "notes_on_the_results": {"notes": ["Through its 6 O, Na1 shares edges with 2 Na and 1 P, and corners with 4 Na (Na–O–Na 107 to 126°) and 5 P. Through its 6 O, Na2 shares edges with 3 Na and 1 P, and corners with 2 Na (Na–O–Na 118 to 126°) and 5 P. Through its 4 O, each P shares an edge with 1 Na, and corners with 5 Na and 2 P (P–O–P 133 to 134°).", "The crystal lies 7 meV per atom above another structure of this formula, one from the Materials Project in space group P-1. That structure has a formation energy of −2.407 eV per atom and 12.6 Å³ per atom, and is listed with 30 atoms in its primitive cell. On its own mesh of k-points, that structure's gap is 6.0 eV in r²SCAN. The Materials Project or the COD lists a sample in that space group.", "The relaxed crystal is itself among the listed phases, one from the Materials Project, and the Materials Project or the COD lists a sample in its space group.", "No moments survive from a start with parallel spins.", "The band gap is indirect, from a point near k = (0.5, 0.24, −0.01) to Γ. The least direct gap lies at Γ. Here k is in the reciprocal axes of the conventional cell."]}, "run_times": {"relaxation_and_ground_state": ["The learned potential PET-MAD, first guess at the structure, which DFT may not use (40 atoms): 11 s on 4 vCPUs (AMD EPYC).", "r²SCAN single point, 2 runs (40 atoms): 6 s (18 k-points, spin-polarised) and 9 s (80 k-points) on 16 vCPUs (AMD EPYC).", "r²SCAN relaxation (40 atoms, 18 k-points, 5 steps): 8 s on 16 vCPUs (AMD EPYC).", "r²SCAN single point with band energies, 3 runs (40 atoms, 18 k-points): from 13 s (bands at 20 k-points) to 25 s (bands at 73 k-points) on 16 vCPUs, summing to 57 s.", "Together these used 22 vCPU-minutes."]}}